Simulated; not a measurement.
{"formula": "La3Ni2B2N3", "space_group": "I4/mmm", "property": "surface energy and work function", "of": {"face": "(1 0 1)", "termination": "half a plane of N, with La at 0.48 Å and Ni at 0.92 Å beneath it as cut"}, "method": {"name": "r²SCAN on a slab", "program": "dft", "known_error": "In our r²SCAN tests, work functions were 0.2 eV too low on average and up to 0.7 (37 faces of 16 crystals), and five elements' mean surface energies within 21% of measurement; compounds' are untested."}, "notes": ["The slab has no spin, so any moment that Ni would take up at the face is left out.", "The surface stress is rough: in our test on one face of a metal, it went from 0.8 to 1.9 N/m with the mesh and the thickness.", "The cut leaves half of one plane on each side, and a face that ends in a whole plane can have very different values.", "The cut breaks 18.4 La–La (3.72 to 3.76 Å), 18.4 La–N (2.60 to 2.66 Å), 5.3 La–Ni (3.02 Å), 5.3 Ni–B (2.12 Å) and 5.3 Ni–Ni (2.66 Å) bonds per nm², besides 10.5 La–B (3.00 Å) contacts, for the two new faces together.", "The slab is bare and stoichiometric. A learned potential (PET-OMat) chose its cut and starting positions, from which r²SCAN relaxed it. A reconstruction may have been missed, and no other thickness was tried."], "structure": {"cell": {"a": 3.761, "c": 19.882}, "sites": [["La", "2a", 0, 0, 0], ["La", "4e", 0, 0, 0.3691], ["Ni", "4d", 0, 0.5, 0.25], ["B", "4e", 0, 0, 0.2006], ["N", "2b", 0, 0, 0.5], ["N", "4e", 0, 0, 0.1279]], "relaxed_in": "r²SCAN", "starting_structure": "a measured one from the Crystallography Open Database", "slab": {"atoms": 60, "thickness_A": 11.1, "surface_cell": {"a": 7.52, "b": 10.29, "gamma": 100.5}}}, "values": {"surface_energy_J_per_m2": 1.59, "work_function_eV": 2.64, "tensile_surface_stress_averaged_over_directions_N_per_m": -0.7, "outer_atoms_move_out_from_slab_middle_A": {"N": -0.48}}, "ground_state": {"method": "r²SCAN", "program": "dft", "energy_above_hull_meV_per_atom": 14, "magnetic_order": "none"}, "notes_on_the_results": {"notes": ["Another cut of this face gives 1.58 J/m², as the mean of its two sides."]}, "run_times": {"this_property": ["The learned potential PET-OMat, first guess at the structure, which DFT may not use (10 atoms): 9 s on 4 vCPUs (AMD EPYC).", "The learned potential PET-OMat, screening and relaxations of candidate slabs, 3 runs (at most 112 atoms): from 61 s (1 face) to 4.5 min (13 faces) on 16 vCPUs, summing to 6.9 min.", "r²SCAN relaxation in a fixed cell, 5 runs (cell with vacuum): from 21 s (20 atoms, 100 k-points, 6 steps) to 3.3 min (80 atoms, 14 k-points, 8 steps) on 16 vCPUs (AMD EPYC), summing to 8.7 min.", "r²SCAN single point, 10 runs: from 22 s (20 atoms, 225 k-points, cell with vacuum) to 2.6 min (80 atoms, 33 k-points, cell with vacuum) on 16 vCPUs (AMD EPYC), summing to 12 min.", "Together these used 7.5 vCPU-hours.", "These runs were for 5 cuts of its faces together."]}}